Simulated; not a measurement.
{"series": "The residual resistivity of CuAl2 (θ phase) with Mo on sites of Al", "what_changes": "their number", "about": "These values are gathered from the members' own records, and the series may have further members that aren't given here. A pair of members is compared in the methods that have both. The methods disagree on it if two put it in opposite orders, each by more than any stated margin, and it's otherwise too close to tell if one is within that margin. Signs are counted likewise. A percentage is null where the mean size is within the margin. Agreement between methods doesn't show that they're right.", "quantities": [{"quantity": "the residual resistivity, in µΩ·cm", "methods_and_checks": ["The Kubo–Greenwood formula on plane-wave DFT in VASP, with our own extrapolation from an added scattering rate η to none, in three random supercells of about 200 sites, with their atoms at rest after relaxations by a learned potential and then PBEsol. The cells' scatter leaves a value unsure by several per cent or more, in all the methods alike, so close members' order is unsure. We didn't calculate whether a crystal would hold so much disorder. We compared about 680 of our results with about 3 defects for each 100 sites, in PBEsol, with the dilute limit by another method and program, which they needn't match exactly. In hosts with ample carriers, about 530 defects with no spin gave a median of 0.99 times that limit, with four fifths between 0.78 and 1.22 times, and all between 0.3 and 2.5. Another 70 weak scatterers, whose limit is under 5 µΩ·cm, gave 0.8 to 2.3 times, and 34 that were run with spin 0.2 to 1.9. In semimetals and other hosts with few carriers, 46 gave 0.1 to 3.3 times. That leaves out the cases that we call unresolved and ten whose guests lay in another place, and no larger amount was compared. The functionals share these errors, so their spread is no bound on them. This method narrowly passed its lab check on crystals. r²SCAN (or PBEsol, for three with moments) was off by a factor of 1.32 on average, where our limit for passing is 1.35, against the measured residual resistivities of 21 crystals with 2 to 26% of vacancies or solutes. It gave 0.6 to 1.3 times the measured value, but 3.5 times for one nitride whose perfect crystal is unstable. It put in the right order all ten pairs that differ only in amount, and whose measured values differ by over 20%. None had interstitials or exchanged atoms, and none was of NiAl, TiN, Ru, Mo, Rh or Ir."], "members": [{"member": "2.9 for each 100 of all its sites, which is 4% of its Al sites", "r²SCAN": 51.4, "PBEsol": 49.9, "LDA": 49.4}, {"member": "6.2 for each 100 of all its sites, which is 9% of its Al sites", "r²SCAN": 95.7, "PBEsol": 90.5, "LDA": 89.2}, {"member": "11.9 for each 100 of all its sites, which is 18% of its Al sites", "note": "A cell changed its shape by 3%, which a film's surroundings might not allow.", "r²SCAN": 138.0, "PBEsol": 132.0, "LDA": 130.0}], "agreement": {"margin": 2.0, "all methods": {"on_each_member's_sign": {"agree": 3, "disagree": 0}, "on_each_pair's_order": {"agree": 3, "disagree": 0}}, "PBEsol against r²SCAN": {"on_each_member's_sign": {"agree": 3, "disagree": 0}, "on_each_pair's_order": {"agree": 3, "disagree": 0}, "mean_difference": -4.23, "mean_absolute_difference_as_percent_of_the_mean_size": 4.5, "mean_absolute_difference_in_changes_between_members_as_percent_of_their_mean_size": 5.2}, "LDA against r²SCAN": {"on_each_member's_sign": {"agree": 3, "disagree": 0}, "on_each_pair's_order": {"agree": 3, "disagree": 0}, "mean_difference": -5.5, "mean_absolute_difference_as_percent_of_the_mean_size": 5.8, "mean_absolute_difference_in_changes_between_members_as_percent_of_their_mean_size": 6.9}}}]}